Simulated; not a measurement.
{"formula": "TiNbSb", "space_group": "Pnma", "property": "optical response and colour of a metal", "method": {"name": "r²SCAN", "program": "dft", "known_error": "In our tests on 21 metals, its reflectance near 633 nm missed the measured one by 4 percentage points in the median, but by 19 to 28 in copper, TiN and AuAl₂, and in an earlier test by 38 in VN."}, "notes": ["The spectrum is that of independent particles, without local fields or spin–orbit coupling. The free electrons' damping isn't calculated, but taken as 0.1 eV. The transitions between bands are smeared by 0.1 eV, and their lifetimes, which would smooth peaks and dips, are left out.", "A reflectance is a flat surface's at normal incidence, and the colour is that of its mirror reflection in daylight. They and ε are means over polarisations. The film is free-standing and has that mean ε, and the sunlight is AM1.5G. The sphere is far smaller than the wavelength, and a value for a range is a mean over photon energy.", "The lowest plasmon is taken as the first energy at which ε₁ rises through zero with an ε₂ under 2, or under 5 if that zero is sharp. The strongest peak of energy loss can lie far higher. Over 8 eV ε₁ often grazes zero, so the plasmon can be many eV wide, and another zero could have counted. Its energy hasn't been tested against measurement."], "structure": {"cell": {"a": 7.08, "b": 3.647, "c": 8.947}, "sites": [["Ti", "4c", 0.078, 0.25, 0.1946], ["Nb", "4c", 0.1222, 0.25, 0.5743], ["Sb", "4c", 0.2147, 0.25, 0.8791]], "relaxed_in": "r²SCAN", "starting_structure": "a guess, made by putting other elements into a known structure and scaling its cell"}, "values": {"unscreened_plasma_energy_of_free_electrons_eV": 2.78, "least_unscreened_plasma_energy_over_polarisations_eV": 2.44, "polarisation_of_plasmon_and_onset": "along a", "lowest_plasmon_eV": 18.84, "interband_onset_eV": null, "reflectance_percent": {"450 nm": 51, "550 nm": 53, "633 nm": 55, "650 nm": 56}, "permittivity_at_633_nm": {"ε1": 0.63, "ε2": 23}, "interband_ε2": {"0.5 eV": 65, "0.75 eV": 44, "1 eV": 36, "1.25 eV": 31, "1.5 eV": 27, "2 eV": 22, "3 eV": 15, "5 eV": 10}, "colour_CIELAB": {"L*": 78, "a*": 1, "b*": 2, "C*": 2}, "sunlight_absorbed_by_an_opaque_piece_percent": 43, "daylight_through_a_10_nm_film_percent": 22, "width_of_hyperbolic_range_eV": 0.0, "absorption_of_a_small_sphere_in_water_um2_per_um3": {"400 to 700 nm": 14, "700 to 1350 nm": 4.6}, "mean_interband_ε2_from_800_to_2500_nm": 39}, "ground_state": {"method": "r²SCAN", "program": "dft", "energy_above_hull_meV_per_atom": 69, "magnetic_order": "none"}, "notes_on_the_results": {"notes": ["The free electrons' plasma energy is 2.78 eV (3.0 along a, 2.4 along b and 2.9 along c). The plasmon is given for light polarised along a, where the crystal conducts best. That polarisation's ε₁ first rises through zero at 1.08 eV, but with an ε₂ of 31 that is too damped to count as a plasmon. The lowest zero that is sharp, or has little loss, is the plasmon at 18.84 eV.", "For light polarised along a, the ε₂ of the transitions between bands is already over 1 at 0.3 eV, the lowest energy that is looked at, so no onset is given. A clear window, in which it stays under 1 just above the plasmon, is looked for only where the plasmon lies under 5 eV.", "At 633 nm, by axis, ε is 1.6 + 22i along a, −1.2 + 23i along b and 1.4 + 23i along c. Depending on the polarisation, it reflects 54% along a, 57% along b and 55% along c, a contrast of 3 points.", "The absorption of a small sphere of it in water has no strong, clear peak between 0.5 and 5 eV, but rises to 47 μm² per μm³ by 5 eV. The sphere's plasmon needs ε₁ near −3.5 and a small ε₂.", "From 4.11 eV to 5.46 eV, ε₁ is negative for one polarisation and positive for another, and that is the widest of several such stretches. But to count as hyperbolic it has to be larger in size than ε₂ in both, and no such range is 0.05 eV wide. Within that stretch it comes nearest at 5.24 eV, where ε is −0.17 + 9.9i along a, 1.0 + 9.5i along b and −2.0 + 9.6i along c."]}, "run_times": {"this_property": ["r²SCAN single point with independent-particle optics (12 atoms, 270 k-points, 135-point k-mesh for the optics, 189 bands, k·p interpolation between the k-points): 2.9 min on 4 vCPUs (Intel Xeon)."]}}